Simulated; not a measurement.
{"formula": "Y3GaN", "space_group": "Cmcm", "property": "electric field gradients and quadrupole couplings", "method": {"name": "r²SCAN", "program": "dft", "known_error": "In our tests on 74 crystals, none a known magnet or with a U, 83 quadrupole couplings lay typically 10% from the measured ones, but small ones can be far off, and in four salts with nearly degenerate d orbitals Fe's Mössbauer splittings were mostly 1.6 to 3 times too large."}, "notes": ["The gradients are for atoms at rest. Vzz is the tensor's principal value of largest size. A coupling is the size of eQVzz/h, for the isotope's tabulated quadrupole moment Q (Stone, IAEA, INDC(NDS)-0833, 2021). A site's number counts its element's sites in the structure's order.", "The gradients are those of the magnetic state, whose order, uneven filling of the orbitals or slight distortion can give a site a gradient or an asymmetry that the structure's symmetry forbids. Where it makes a site's atoms differ, the largest is given. An NQR line leaves out the hyperfine field of that order, which would split it."], "caution": "Some of these results are doubtful; see the notes after them.", "structure": {"cell": {"a": 3.613, "b": 12.556, "c": 9.487}, "sites": [["Y", "4c", 0, 0.0528, 0.25], ["Y", "8f", 0, 0.3752, 0.051], ["Ga", "4c", 0, 0.7441, 0.25], ["N", "4a", 0, 0, 0]], "relaxed_in": "r²SCAN", "starting_structure": "a calculated one from the Alexandria database"}, "values": {"sites": {"Y1": {"Vzz_1e21_V_per_m2": -7.45, "asymmetry": 0.95}, "Y2": {"Vzz_1e21_V_per_m2": 4.93, "asymmetry": 0.22}, "Ga": {"Vzz_1e21_V_per_m2": 8.36, "asymmetry": 0.23, "Vzz_axis": "along a", "isotope": "69Ga", "quadrupole_coupling_size_MHz": 34.6, "highest_NQR_line_MHz": 17.4}, "N": {"Vzz_1e21_V_per_m2": 0.24, "asymmetry": 0.69, "isotope": "14N", "quadrupole_coupling_size_MHz": 0.121, "highest_NQR_line_MHz": 0.111}}}, "ground_state": {"method": "r²SCAN", "program": "dft", "energy_above_hull_meV_per_atom": 39, "magnetic_order": "antiferromagnetic"}, "notes_on_the_results": {"notes": ["By Löwdin's projections, Ga's p orbital along the axis of Vzz holds 0.74 electrons, and the two across it 0.98 each on average. These counts move charge from anions to cations, so they compare only between sites with like neighbours, and to about 0.03 electron. In our tests such counts followed large changes of a gradient, but not always those of about 10%.", "At Y1, Y2 and N, a coarser mesh of k-points may change the gradient by up to a quarter, or by 0.04 × 10²¹ V/m² where it is small.", "Where the asymmetry is near 1, Vzz's sign and axis say little.", "The remaining notes are on the crystal's structure and ground state.", "The crystal lies 39 meV per atom above another structure of this formula, one from OQMD in space group Pm-3m.", "Each spin is spread over several atoms or lies between them. The spin density's absolute value adds up to 0.89 μB per formula unit, and the moments within atomic spheres, without their signs, to 0.21. The state that counts as parallel spins has a net moment of 0.81 μB per formula unit. DFT often gives a metal weak moments that the real one lacks, so this one's may not be real.", "Another opposed order of its spins, which wasn't relaxed, may lie as low, and would have somewhat different moments and bands."]}, "run_times": {"this_property": ["r²SCAN single point with electric field gradients (20 atoms, 480 k-points, spin-polarised): 3.3 min on 16 vCPUs (Intel Xeon).", "r²SCAN single point with electric field gradients (20 atoms, 216 k-points, spin-polarised): 5.3 min on 4 vCPUs (Intel Xeon).", "r²SCAN single point (20 atoms, 216 k-points, spin-polarised): 8.1 min on 4 vCPUs (Intel Xeon).", "Together these used 1.8 vCPU-hours."]}}